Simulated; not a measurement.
{"formula": "TaON", "space_group": "C2/m", "property": "point defect", "of": {"defect": "W on Ta's site", "site": ["Ta", "4i", 0.1885, 0, 0.8049]}, "method": {"name": "HSE06 supercell at one k-point, with the atoms held where r²SCAN left them after a search in PBEsol, and corrected for its size", "program": "VASP 6.6.1, with our DFT code for the band gap and the permittivities, and pydefect 0.10.1 for the correction", "known_error": "Twenty donors' levels were 0.13 eV from measured ones on average, but the eight deeper than 0.1 eV were 0.3 off and the worst 1.2."}, "notes": ["Charges from +1 to −1 were calculated, in a supercell of 72 atoms whose images lie 9.7 Å apart. There, at one mean-value k-point, away from Γ, VASP relaxed nine defect structures with PBEsol, and then, with r²SCAN, the best at each charge that the defect held. A relaxation stops, often at its first step in the second functional, once it is predicted to gain under 4 meV more in the first or 8 meV in the second, and that gain is counted. One that runs out of steps may have up to 50 meV left. The size correction (after Kumagai and Oba) uses a static permittivity of 31 to 41 by axis. Of two sites it is on the one that is lowest at a charge of +1, by 0.46 eV in PBEsol. Its other charges were started only there, and on another site its levels may differ.", "VASP then ran HSE06 on four of the defect's structures and on the perfect cell, with the atoms held. Those are the states that were stable in r²SCAN or might become so, and the hybrid hasn't tested any other charge. The valence-band top is the perfect cell's highest level, moved by r²SCAN's step from its k-point to the true top, and the gap of 3.4 eV is HSE06's by our DFT code. These values leave out spin–orbit coupling, which hardly changes the ground state's gap.", "Where W has a partly filled d or f shell, its levels are less sure, since its structures and spins are r²SCAN's, and a hybrid too can misplace such a shell.", "Only the nearest neighbours are listed, so longer bonds may be left out.", "In such a compound of Ta, HSE06's gap may be too wide as well as too narrow, and the levels' depths err with it.", "The remaining notes are on the crystal's structure and ground state.", "A real form can lie above another if it is made at high pressure or temperature. DFT can also misrank two forms, as r²SCAN puts rutile above anatase, and hcp Co above bcc.", "The gap in r²SCAN is typically 20 to 30% too narrow, by our tests."], "caution": "Some of these results are doubtful; see the notes after them.", "structure": {"cell": {"a": 13.063, "b": 3.857, "c": 6.722, "beta": 107.68}, "sites": [["Ta", "4i", 0.1023, 0, 0.2078], ["Ta", "4i", 0.1885, 0, 0.8049], ["O", "4i", 0.1403, 0, 0.5065], ["O", "4i", 0.3649, 0, 0.7892], ["N", "4i", 0.0543, 0, 0.863], ["N", "4i", 0.2586, 0, 0.1476]], "relaxed_in": "r²SCAN", "starting_structure": "a measured one from the Crystallography Open Database"}, "values": {"host_band_gap_eV": 3.38, "stable_charges": [1, 0, -1], "transition_levels": [{"charges": "+1/0", "above_valence_band_eV": 2.77, "below_conduction_band_eV": 0.6}, {"charges": "0/-1", "above_valence_band_eV": 3.05, "below_conduction_band_eV": 0.33}]}, "ground_state": {"method": "r²SCAN", "program": "our DFT code", "energy_above_hull_meV_per_atom": 42, "magnetic_order": "none"}, "notes_on_the_results": {"notes": ["As the Fermi level rises through the gap, the defect's charge goes from +1 to 0, then −1. (+1/0) lies 2.77 eV above the valence-band top and 0.60 eV below the conduction-band bottom. (0/−1) lies 3.05 eV above the valence-band top and 0.33 eV below the conduction-band bottom.", "Counting from the valence-band top, the study from r²SCAN's energies, in the same gap, has (+1/0) at 2.77 eV; (0/−1) unsettled at 3.00 eV. That study's energy at a charge of 0 isn't plain r²SCAN's, whose self-interaction tends to spread a carrier. The trapped electron's energy is taken from its orbital, as calculated in the same structure without that carrier. Not all of that study's levels are settled.", "At a charge of +1, it has 4 N at 1.81 to 2.15 Å and 1 O at 1.87 Å, where Ta had 1 O at 1.91 Å and 4 N at 1.91 to 2.21 Å. At a charge of 0, with one unpaired electron and 64% of the atoms' spin on one W, it has 4 N at 1.80 to 2.12 Å and 1 O at 1.95 Å, where Ta had 1 O at 1.91 Å and 4 N at 1.91 to 2.21 Å. At a charge of −1, it has 4 N at 1.81 to 2.12 Å and 1 O at 2.00 Å, where Ta had 1 O at 1.91 Å and 4 N at 1.91 to 2.21 Å.", "With self-interaction taken out, the study in r²SCAN traps an electron 0.61 eV from the conduction-band bottom, at a charge of 0. Methods can differ by half an eV or more on such a carrier, even on one structure.", "The remaining notes are on the crystal's structure and ground state.", "The crystal lies 42 meV per atom above another structure of this formula, a measured one (COD 1525454) in space group P2_1/c."]}, "run_times": {"this_property": ["Our DFT code, r²SCAN single point (12 atoms, 72 k-points): 8 s on 4 vCPUs (AMD EPYC).", "Our DFT code, HSE06 single point with band energies (12 atoms, 72 k-points, bands at 7 k-points): 78 s on 16 vCPUs (AMD EPYC).", "Our DFT code, r²SCAN single point with band energies (12 atoms, 135 k-points, bands at 4 k-points): 10 s on 4 vCPUs (AMD EPYC).", "Our DFT code, r²SCAN DFPT Γ-point phonons, permittivity and Born charges with their ground state (12 atoms, 96 k-points, further k-points of its own for the field's response): 35 s on 16 vCPUs (AMD EPYC).", "pydefect, finite-size charge corrections, 17 runs: 2 to 4 s each on 4 vCPUs, summing to 46 s.", "Its runs, timed or not, include those on the perfect crystal, and the semilocal search for the defect's structures."]}}